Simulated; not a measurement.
{"formula": "C8H16CoO12", "space_group": "P-1", "property": "band gap and magnetic moments under pressure", "method": {"name": "r²SCAN+U+rVV10 (U = 2.3 eV on Co), from cells of slightly less and more volume with the shape and atoms relaxed, at 0 K", "program": "dft", "known_error": "In our tests of r²SCAN on nine mostly stiff crystals without moments, the gap's dE/d ln V was on average 1.0 eV from the measured one and its dE/dP 7 meV per GPa, though a soft crystal's error per GPa can be many times that, and those tests say nothing of a magnet's slopes."}, "notes": ["Its molecules, chains or layers are only weakly bound to one another, so the modulus, and any slope per GPa, is rough.", "The remaining notes are on the crystal's structure and ground state.", "In our tests on oxides, the gap in r²SCAN with a U missed measured ones by 0.5 eV on average, and was about as often too wide as too narrow.", "r²SCAN+U+rVV10 can choose the wrong magnetic order, or give one to a crystal that really has none."], "caution": "The crystal's structure or ground state is in some doubt; see the notes after the results.", "structure": {"cell": {"a": 6.619, "b": 8.53, "c": 12.213, "alpha": 87.95, "beta": 85.75, "gamma": 71.15}, "sites": [["Co", "2i", 0.0309, 0.4971, 0.2042], ["H", "2i", 0.1199, 0.7322, 0.8885], ["H", "2i", 0.1235, 0.2019, 0.1446], ["H", "2i", 0.1013, 0.3125, 0.9742], ["H", "2i", 0.1305, 0.2136, 0.8625], ["H", "2i", 0.1702, 0.6954, 0.4907], ["H", "2i", 0.1708, 0.9125, 0.7365], ["H", "2i", 0.2533, 0.6119, 0.6915], ["H", "2i", 0.2737, 0.4446, 0.6356], ["H", "2i", 0.2612, 0.3742, 0.4302], ["H", "2i", 0.4235, 0.8529, 0.8648], ["H", "2i", 0.3345, 0.6055, 0.1228], ["H", "2i", 0.3646, 0.8847, 0.162], ["H", "2i", 0.3685, 0.7966, 0.9835], ["H", "2i", 0.4255, 0.4113, 0.1074], ["H", "2i", 0.4307, 0.2555, 0.8826], ["H", "2i", 0.5002, 0.8398, 0.3355], ["C", "2i", 0.002, 0.0847, 0.5951], ["C", "2i", 0.0086, 0.1756, 0.695], ["C", "2i", 0.0955, 0.8284, 0.4956], ["C", "2i", 0.0976, 0.9114, 0.5907], ["C", "2i", 0.3116, 0.1669, 0.305], ["C", "2i", 0.4092, 0.0822, 0.405], ["C", "2i", 0.4086, 0.1727, 0.4996], ["C", "2i", 0.5013, 0.9104, 0.4073], ["O", "2i", 0.0138, 0.2952, 0.1094], ["O", "2i", 0.0625, 0.6693, 0.308], ["O", "2i", 0.0889, 0.09, 0.7789], ["O", "2i", 0.1575, 0.3095, 0.897], ["O", "2i", 0.2183, 0.3229, 0.3107], ["O", "2i", 0.1948, 0.8255, 0.678], ["O", "2i", 0.2536, 0.4984, 0.7067], ["O", "2i", 0.295, 0.5078, 0.1059], ["O", "2i", 0.3232, 0.0867, 0.2181], ["O", "2i", 0.3234, 0.3399, 0.5027], ["O", "2i", 0.3629, 0.7762, 0.9045], ["O", "2i", 0.4117, 0.7845, 0.1178]], "relaxed_in": "r²SCAN+U+rVV10 (U = 2.3 eV on Co)", "starting_structure": "a measured one from the Crystallography Open Database"}, "values": {"gap_slope_with_pressure_meV_per_GPa": -106, "gap_slope_with_log_volume_eV": 2.21, "least_direct_gap_slope_with_log_volume_eV": 1.97, "log_moment_slope_with_log_volume": 0.0, "hydrostatic_bulk_modulus_GPa": 20.8}, "ground_state": {"method": "r²SCAN+U+rVV10", "program": "dft", "energy_above_hull_meV_per_atom": 83, "band_gap_eV": 2.16, "magnetic_order": "antiferromagnetic", "kind_of_order_is_decided_in_this_method": false}, "notes_on_the_results": {"notes": ["With 2% less and more volume (steps of 0.02 in ln V), and the shape and atoms relaxed, in the same magnetic order, the pressure changes by +0.44 and −0.39 GPa, which is a bulk modulus of 20.8 GPa. Each 1% of volume changes a by 0.51%, b by 0.18% and c by 0.22%, and the angles too.", "The r²SCAN+U+rVV10 gap changes by −46 meV when squeezed and by +42 meV when stretched, so dE/d ln V is 2.21 eV and dE/dP is −106.3 meV per GPa.", "The least direct gap changes by −41 meV when squeezed and by +37 meV when stretched, so its dE/d ln V is 1.97 eV and its dE/dP is −94.5 meV per GPa.", "The integral of the spin density's size, which is 0.08 μB per atom, changes by 0.00% when squeezed and by 0.00% when stretched, so d ln m/d ln V is 0.00.", "The remaining notes are on the crystal's structure and ground state.", "Its volume ends 7% smaller than in the measured structure from which it began. The calculation leaves out thermal and zero-point expansion.", "The magnetic order is undecided, since the lowest states are too close to rank with confidence."]}, "run_times": {"this_property": ["r²SCAN+U+rVV10 relaxation in a fixed cell, 11 runs (74 atoms, 80 k-points, spin-polarised): from 3.5 min (1 step) to 18 min (7 steps) on 16 vCPUs (AMD EPYC), summing to 2.3 h.", "r²SCAN+U+rVV10 single point with band energies, 3 runs (74 atoms, 80 k-points, bands at 36 k-points, spin-polarised): 2.6 to 3.6 min each on 16 vCPUs (AMD EPYC), summing to 9.2 min.", "Together these used 40 vCPU-hours."]}}